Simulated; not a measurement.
{"formula": "YFe3", "space_group": "P6_3/mmc", "property": "magnetocrystalline anisotropy and orbital moments", "method": {"name": "r²SCAN with spin–orbit coupling, in the projected form, by second variation, summed by tetrahedra, without the spins' canting", "program": "dft", "known_error": "On 20 ferromagnetic metals in our tests, given their measured structures and orders, it had the measured easy direction for 16 and the anisotropy constant within a factor of two for 10, but another order can reverse its sign. r²SCAN has no unique form for spins that can tilt. On 60 random magnets with small cells, in the DFT code but with smearing, older PAW data and coarser k-meshes, the spin–orbit part in its multicollinear form, which we trust less, differed from the projected form's by a median of 21%, and had the other sign for 6."}, "notes": ["The anisotropy is for 0 K, and includes the dipolar energy. We haven't tested the orbital moments against measurements.", "An element's sites are numbered as they come in the structure.", "The remaining notes are on the crystal's structure and ground state.", "r²SCAN puts the magnetic metals Cr, Fe and Co too low in energy beside many of their compounds, so one that has been made can seem unstable, most of all where that element is among its competing phases.", "r²SCAN can give a metal moments that are too large, or that the real one lacks, and can choose the wrong order."], "values": {"anisotropy_constant_MJ_per_m3": -0.44, "anisotropy_energy_meV_per_magnetic_atom": -0.058, "easy_plane_at_right_angles_to": "c", "direction_is_clear_of_the_k_point_error": true, "field_that_turns_it_out_of_the_plane_T": 0.92, "spin_magnetisation_T": 1.21, "orbital_moments_μB": {"spins along c": {"Y1": -0.01, "Y2": -0.008, "Fe1": 0.044, "Fe2": 0.038, "Fe3": 0.04, "Fe4": 0.047}, "spins along a": {"Y1": -0.008, "Y2": -0.007, "Fe1": 0.047, "Fe2": 0.044, "Fe3": 0.044, "Fe4": 0.045}}}, "measured": ["Measured on YFe3 (R-3m): net moment 1.22 μB/atom (at a low temperature).", "Measured on YFe3 (R-3m): net moment 1.33 μB/atom (at 2 K, by SQUID magnetometry, on a polycrystal).", "Measured on YFe3 (R-3m): saturation moment per atom 1.33 μB (2 K, SQUID magnetometry)."], "structure": {"cell": {"a": 5.187, "c": 16.257}, "sites": [["Y", "2c", "1/3", "2/3", 0.25], ["Y", "4f", "1/3", "2/3", 0.0368], ["Fe", "2a", 0, 0, 0], ["Fe", "2b", 0, 0, 0.25], ["Fe", "2d", "1/3", "2/3", 0.75], ["Fe", "12k", 0.1655, 0.331, 0.6298]], "relaxed_in": "r²SCAN", "starting_structure": "a calculated one from the Materials Project"}, "ground_state": {"method": "r²SCAN", "program": "dft", "energy_above_hull_meV_per_atom": 28, "magnetic_order": "ferrimagnetic"}, "notes_on_the_results": {"notes": ["Spin–orbit coupling is added to the collinear state by second variation. In r²SCAN the spin moments within atomic spheres are Y1 −0.40, Y2 −0.54, Fe1 2.60, Fe2 2.74, Fe3 2.67, Fe4 2.71 μB. The magnetic atoms are taken to be those of Fe1, Fe2, Fe3 and Fe4.", "The spins lie in the plane at right angles to c. Along c they cost 0.058 meV per magnetic atom more, so K = −0.44 MJ/m³, to within about 0.02 from the k-points and how they are summed.", "In meV per magnetic atom, the energy along a less that along c is made of −0.072 from spin–orbit coupling in second variation with smearing, −0.004 from removing the smearing and +0.018 from the dipolar fields between the atoms (without a sample's shape). Half the change in each element's spin–orbit energy is Y −0.009, Fe −0.063. That splits what two elements cause together equally between them, and would add up to the first part if second order were exact.", "Orbital moments are means over a site's atoms, projected on orthogonalised (Löwdin) atomic orbitals, in second variation, and positive where parallel to the atom's spin.", "As a magnet it has no easy axis, and so no magnetic hardness.", "The dipolar part is summed over the spin density of the run without spin–orbit coupling. It leaves out each atom's field on itself, taking an atom to be all the points that lie nearest to it. With touching spheres as the atoms, it would be +0.019 meV per magnetic atom, in place of +0.018.", "In its projected form, r²SCAN sees the spin density only along the direction that is being tested, so a tilt of the spins away from that direction has no exchange field. Symmetry lets the spins cant when they lie along some of these directions. The projected form leaves out the energy of that canting, which can exceed the whole anisotropy, and reverse its sign.", "The finest k-mesh has 1,176 points. The directions' energies are summed on it by tetrahedra, which have no smearing but converge more slowly with the k-mesh. The density, the spin and orbital moments and the elements' shares have a Gaussian smearing of 0.1 eV. The PAW data and the cutoff, of 561 eV, are the defaults of the DFT code."]}, "run_times": {"this_property": ["r²SCAN single point (24 atoms, 147 k-points, spin-polarised): 26 s on 8 vCPUs (Intel Xeon).", "NumPy and SciPy, dipolar sum over the spin density: 11 s on 8 vCPUs (Intel Xeon).", "r²SCAN single point with force-theorem magnetic anisotropy, continued from the converged state (24 atoms, 147 k-points, 1,176-point k-mesh for the non-self-consistent bands, spin-polarised): 6.5 min on 8 vCPUs (Intel Xeon).", "Together these used 57 vCPU-minutes."]}}